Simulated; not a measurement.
{"formula": "HoPO4", "space_group": "I4_1/amd", "property": "the optical frequencies, with the atoms that move in each", "method": {"name": "lattice dynamics at Γ, starting from the crystal as relaxed in optB86b-vdW", "program": "VASP 6.6.1", "run_in": "optB86b-vdW", "as_run": ["VASP calculated the vibrations at Γ from displacements in optB86b-vdW, for the relaxed crystal."], "in_general": "The harmonic frequencies at the zone centre of the primitive cell are calculated in the ground state's own method and magnetic order, for a metal or an insulator. They leave out the longitudinal shift, anharmonicity and the rest of the zone, so they can't show that a crystal is stable. Against 15 or more crystals' measurements, r²SCAN's and HSE06's highest frequency was typically 2 or 3% off, more if soft. Our DFT code gives the force constants, or VASP the forces on displaced atoms, from which our own scripts take them. The scripts impose the crystal's symmetry and the acoustic sum rule, and find the modes.", "caveats": ["Our PAW files hold the 4f electrons of Ho in the core, as those of a trivalent ion, so its 4f moments and levels are left out unless a method treats that shell by name."]}, "notes": ["VASP calculated the vibrations at Γ from displacements in optB86b-vdW, for the relaxed crystal."], "structure": {"origin_choice": 2, "cell": {"a": 6.875, "c": 6.022}, "sites": [["Ho", "4a", 0, 0.75, 0.125], ["P", "4b", 0, 0.25, 0.375], ["O", "16h", 0, 0.0738, 0.2139]], "relaxed_in": "optB86b-vdW", "starting_structure": "a measured one from the Crystallography Open Database"}, "values": {"lowest_optical_vibration_at_Γ_in_cm⁻¹": 105, "highest_vibration_at_Γ_without_the_longitudinal_shift_in_cm⁻¹": 1030}, "notes_on_the_results": {"notes": ["Optical vibrations at Γ in cm⁻¹, each with the element that has the largest share of its kinetic energy: 105 (100% O), 129 (×2, 73% Ho), 139 (94% Ho), 179 (×2, 73% O), 198 (×2, 50% O), 224 (100% O), 263 (55% O), 297 (×2, 72% O), 303 (66% O), 309 (100% O), 331 (×2, 95% O), 397 (100% O), 468 (100% O), 492 (×2, 71% O), 539 (100% O), 550 (×2, 78% O), 609 (65% O), 631 (70% O), 954 (100% O), 960 (×2, 59% O), 968 (100% O), 989 (×2, 59% O), 1028 (56% O), 1030 (61% O). In a polar crystal these are the transverse frequencies.", "Each element's frequency in cm⁻¹, if one of its atoms moved in every primitive cell, all in step, with the other atoms held, as a root mean square over sites and directions: Ho 153, P 711 and O 578. The root mean square of all the frequencies at Γ, with the three acoustic ones as zero, is 558 cm⁻¹."]}, "run_times": {"this_calculation": ["VASP, optB86b-vdW forces in one displaced cell for Γ phonons, 8 runs (12 atoms, 4×4×4 k-mesh): 65 s to 2.0 min each on 16 vCPUs, summing to 12 min."]}}